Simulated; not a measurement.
{"formula": "Sc3As", "space_group": "Cmcm", "property": "magnetic ground state among collinear orders", "method": {"name": "r²SCAN", "program": "dft", "known_error": "On metals with no moment on V to Ni or in an f shell in our tests, it told rightly whether a magnet has a net moment or is an antiferromagnet in 4 of 7, gave moments to 7 of 18 that have no magnetic order, and made weak magnets' moments several times too large. Its competing phases and elements may have used any of our builds. Put on one zero, their energies agreed within 0.13 meV per atom in nine of ten, but about one magnetic run in fifty ended in another state."}, "notes": ["The moments are spins alone, and a site's is that within a sphere whose radius is about 0.4 of its atom's shortest bond.", "A label such as Sc1 counts that element's sites, in the structure's order."], "caution": "Some of these results are doubtful; see the notes after them.", "values": {"magnetic_order": "antiferromagnetic", "kind_of_order_is_decided_in_this_method": true, "net_moment_μB_per_formula_unit": 0.0, "site_moments_μB": {"Sc1": [0.27, -0.27], "Sc2": [0.33, -0.33]}, "list_of_orders": [{"order": "the ground state's order (spins opposed in all of the Sc2–Sc2 pairs at 3.16 Å and all of the Sc1–Sc2 pairs at 3.34 Å)", "energy_meV_per_magnetic_atom": -7.3}, {"order": "parallel spins", "energy_meV_per_magnetic_atom": 0}, {"order": "spins opposed in all of the Sc1–Sc2 pairs at 3.34 Å (0.2 μB on only 2/3 of the Sc)", "energy_meV_per_magnetic_atom": 4.0}]}, "structure": {"cell": {"a": 3.734, "b": 11.021, "c": 8.387}, "sites": [["Sc", "4c", 0, 0.0639, 0.25], ["Sc", "8f", 0, 0.3623, 0.0523], ["As", "4c", 0, 0.7555, 0.25]], "relaxed_in": "r²SCAN", "starting_structure": "a calculated one from the Alexandria database"}, "ground_state": {"method": "r²SCAN", "program": "dft", "energy_above_hull_meV_per_atom": 1}, "notes_on_the_results": {"notes": ["By their coarse meshes of k-points, the list's energies can be several meV off.", "Spins are opposed in all of the Sc2–Sc2 pairs at 3.16 Å and in none at 3.22 Å. DFT often gives a metal weak moments that the real one lacks, so this one's may not be real.", "This is the lowest state found from 24 collinear starts. The list's distances and energies, per Sc, are from rougher runs with fewer k-points, on the structure relaxed from parallel spins. With the two compared states relaxed and with the full k-points, this state lies 8.1 meV per Sc below parallel spins. The list leaves out the state without moments, which lies at +10.8."]}}